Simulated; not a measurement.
{"formula": "HfTi2Ni4As4", "space_group": "Pm", "property": "band gap", "method": {"name": "HSE06, without phonons or spin–orbit coupling, but for the values that name the coupling", "program": "dft", "known_error": "In our tests HSE06 closed several narrow gaps, of up to 0.3 eV, and an optical one of 0.75 eV. A zero can also be false where the real crystal has a lower symmetry."}, "values": {"band_gap_eV": 0.0, "band_gap_with_spin_orbit_eV": 0.0}, "structure": {"cell": {"a": 6.206, "b": 3.721, "c": 7.096, "beta": 90.11}, "sites": [["Hf", "1a", 0, 0, 0], ["Ti", "1b", 0.0615, 0.5, 0.3761], ["Ti", "1b", 0.5503, 0.5, 0.5032], ["Ni", "1a", 0.3824, 0, 0.2493], ["Ni", "1a", 0.8954, 0, 0.629], ["Ni", "1b", 0.1505, 0.5, 0.7457], ["Ni", "1b", 0.6753, 0.5, 0.1292], ["As", "1a", 0.2786, 0, 0.5778], ["As", "1a", 0.7663, 0, 0.3195], ["As", "1b", 0.3021, 0.5, 0.0613], ["As", "1b", 0.7547, 0.5, 0.8048]], "relaxed_in": "r²SCAN", "starting_structure": "a calculated one from the Open Quantum Materials Database"}, "ground_state": {"method": "r²SCAN", "program": "dft", "energy_above_hull_meV_per_atom": 0, "band_gap_eV": 0.0, "band_gap_with_spin_orbit_eV": 0.0, "magnetic_order": "none"}, "notes_on_the_results": {"notes": ["The valence and conduction bands overlap, by at least 0.32 eV.", "When HSE06 is made self-consistent with spin–orbit coupling, any gap is still under 0.05 eV."]}, "run_times": {"this_property": ["HSE06 single point with band energies (11 atoms, 96 k-points, bands at 11 k-points): 5.2 min on 16 vCPUs (AMD EPYC).", "HSE06+SOC single point with band energies (11 atoms, 96 k-points, bands at 3 k-points): 21 min on 32 vCPUs (AMD EPYC).", "Together these used 13 vCPU-hours."]}}